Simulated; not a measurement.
{"formula": "LaCrSnO6", "space_group": "P-31c", "property": "band gap", "method": {"name": "HSE06, without phonons or spin–orbit coupling, but for the values that name the coupling", "program": "dft", "known_error": "In our tests on 44 magnetic insulators of 3d metals, HSE06 missed the measured gap, mostly an edge of absorption, by 0.7 eV on average, and was usually too wide."}, "notes": ["The least direct gap is taken within one spin.", "HSE06's band edges were sought on its k-mesh, at points where the ground state's bands lie at or near their edges, and where its own levels pointed to a narrower gap. So a place that symmetry doesn't fix is usually taken from those bands, and is only rough.", "HSE06 can hold up moments and open a false gap in a compound that is really a metal, as many with one d electron or a mixed valence are.", "That is with the moments along c, and is only an estimate, since a magnet's band edges may be other states in the two methods.", "Coordinates of k are in the reciprocal axes of the conventional cell.", "The remaining notes are on the crystal's structure and ground state.", "r²SCAN+U can choose the wrong magnetic order, or give one to a crystal that really has none."], "values": {"band_gap_eV": 2.05, "gap_type": "indirect, but nearly direct", "valence_top_at": "near k = (0.3, 0.3, 0.22)", "conduction_bottom_at": "M", "least_direct_gap_eV": 2.07, "least_direct_gap_at": "M", "band_gap_with_spin_orbit_eV": 2.04, "sizes_of_the_largest_moments_within_atomic_spheres_μB": {"Cr": 0.98}}, "structure": {"cell": {"a": 5.202, "c": 10.238}, "sites": [["La", "2b", 0, 0, 0], ["Cr", "2c", "1/3", "2/3", 0.25], ["Sn", "2d", "2/3", "1/3", 0.25], ["O", "12i", 0.0251, 0.3908, 0.1441]], "relaxed_in": "r²SCAN+U (U = 1 eV on Cr)", "starting_structure": "a calculated one from the Open Quantum Materials Database"}, "ground_state": {"method": "r²SCAN+U", "program": "dft", "energy_above_hull_meV_per_atom": 171, "band_gap_eV": 0.56, "band_gap_with_spin_orbit_eV": 0.55, "magnetic_order": "ferromagnetic"}, "notes_on_the_results": {"notes": ["Both edges belong to the majority spin.", "The gap with spin–orbit coupling is HSE06's, less the 0.01 eV that the coupling takes from the gap in r²SCAN+U on this structure."]}, "run_times": {"this_property": ["HSE06 single point with band energies (18 atoms, 32 k-points, bands at 1 k-point, spin-polarised): 32 s on 16 vCPUs (AMD EPYC)."]}}